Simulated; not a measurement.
{"formula": "Cu3Mg(OH)6Cl2", "space_group": "P-3m1", "property": "sound speeds, the Debye temperature, and rough estimates of the thermal conductivity", "method": {"name": "Christoffel's equation for sound, starting from the crystal as relaxed in optB88-vdW", "program": "VASP 6.6.1", "run_in": "optB88-vdW", "by_quantity": ["Debye temperature, longitudinal speed of sound, transverse speed of sound: optB88-vdW, from the elastic constants"], "in_general": "The elastic constants, from strained cells in the ground state's own method, give the speeds and the Debye temperature. Cahill's model gives the conductivity of a glass, and Slack's formula a rough one for the crystal, with no scattering calculated and the anharmonicity guessed from Poisson's ratio. In our test on 51 measured crystals, with r²SCAN's elastic constants, Slack's was typically off by a factor of 2.6, either way. The ground state's own program gives the stresses. Our own scripts fit the elastic constants to them, and apply the published formulas."}, "structure": {"cell": {"a": 6.267, "c": 5.755}, "sites": [["Cu", "3e", 0.5, 0, 0], ["Mg", "1a", 0, 0, 0], ["O", "6i", 0.1745, 0.8255, 0.1593], ["H", "6i", 0.2003, 0.7997, 0.3235], ["Cl", "2d", "1/3", "2/3", 0.6214]], "relaxed_in": "optB88-vdW", "starting_structure": "a measured one from the Crystallography Open Database"}, "values": {"longitudinal_sound_speed_of_a_polycrystal_in_km/s": 5.0, "shear_sound_speed_of_a_polycrystal_in_km/s": 2.81, "Debye_mean_of_the_sound_speeds_in_km/s": 3.09, "highest_sound_speed_in_any_direction_in_km/s": 5.62, "lowest_sound_speed_in_any_direction_in_km/s": 2.45, "acoustic_impedance_of_a_polycrystal_in_MRayl": 16.5, "Debye_temperature_from_the_elastic_constants_in_K": 416, "least_lattice_thermal_conductivity_at_300_K_by_Cahill's_model_in_W/(m_K)": 1.06, "lattice_thermal_conductivity_at_300_K_by_Slack's_formula_in_W/(m_K)": 2.1}, "notes_on_the_results": {"notes": ["Sound, from the elastic constants by VASP's optB88-vdW: in a polycrystal 5.00 km/s lengthwise and 2.81 in shear, from a bulk modulus of 47.5 GPa, a shear modulus of 26.1 GPa and a density of 3.29 g/cm³. Its acoustic impedance is 16.5 MRayl.", "The three waves' speeds in km/s are 5.62, 3.20 and 2.45 along a; 4.38, 2.46 and 2.46 along c. Over all directions they range from 2.45 to 5.62.", "Debye temperature: 416 K, from a mean speed of 3.09 km/s, which is over the single crystal's directions and weights the slowest waves most.", "Cahill's model gives 1.06 W/(m K) at 300 K for the conductivity that its lattice would have as a glass, which is roughly the least that it could have.", "Slack's formula gives 2.1 W/(m K) at 300 K, for 18 atoms in the primitive cell and a Grüneisen parameter of 1.59, which is only guessed from Poisson's ratio, 0.27. No scattering of phonons was calculated."]}, "run_times": {"this_calculation": ["The learned potential PET-OMat, finite-difference Hessian to precondition DFT's relaxation, 5 runs (18 atoms): 9 to 12 s each on 4 vCPUs, summing to 54 s.", "VASP, optB88-vdW relaxation in a fixed cell for the elastic constants, 5 runs (18 atoms, 810 k-points, spin-polarised): from 5.5 min (1 step) to 49 min (4 steps) on 32 vCPUs, summing to 2.9 h.", "VASP, optB88-vdW single point for the elastic constants (18 atoms, 810 k-points, spin-polarised): 4.6 min on 32 vCPUs (Intel Xeon).", "Together these used 95 vCPU-hours."]}}